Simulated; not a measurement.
{"step": "cyclo[C(CH2CH3)CH2CH2CH2CHCH]* → cyclo[C(CH2CH3)CH2CH2CHCHCH]* + H*", "face": "Ru(10-11)", "about": "Part of a network of reactions for the thermal atomic layer deposition of Ru on itself. The slab was cut from the crystal at rev-vdW-DF2's lattice (a = 2.711, c = 4.276 Å), and is 6.5 Å thick, with its lowest 50% of atoms held. In rev-vdW-DF2 its surface energy is 10% above that of the lowest face that was tried, (0001). In rev-vdW-DF2's tests of this slab with Cl, CO and an adatom, a finer k-mesh than the energies' moved an energy of adsorption by up to 0.02 eV (1.0%), a wider cell (where the site was the same) by 0.008 eV (0.4%), and more held layers by 0.09 eV (4.8%), where the percentages are of those energies' mean size.", "method": "Plane-wave PAW DFT in our DFT code. rev-vdW-DF2 made the structures and vibrations, from starts that learned potentials proposed, and r²SCAN+rVV10, optB88-vdW and RPBE are single points on those structures. optB88-vdW is close kin to rev-vdW-DF2, so their agreement shows little, and RPBE has no dispersion, so it binds large fragments too weakly. A star marks what is adsorbed. Each fragment is alone in its cell on a clean face, where a film that grows is crowded and rough. Energies are electronic, with no zero-point energy unless they say so. The slab is Ru56, with its lowest 28 atoms held, in a cell of 0.93 nm² by 25 Å, with a dipole correction. Its k-mesh is 2×2 shifted for structures and 3×3 for energies, which are extrapolated from a Gaussian smearing of 0.2 eV. Each energy had a search for lower electronic states. rev-vdW-DF2's also tested for a magnet, and the other methods have spin only where it found one. Wavenumbers are with the slab held still, so by the reduced mass the stretch of a bond to one of its atoms is too low, by up to about half where that atom is much the lighter. Reactants and products are each at their lowest found, and apart, from runs that aren't among those timed here. Atoms count as bonded within 1.22 times the sum of their covalent radii plus 0.1 Å, and hollows of different stacking aren't told apart.", "search": "The learned potential PET-MAD began 18 scans and 40 guesses with the bonds half made, and refined the lowest, which it also tried at 24 other places. Another learned potential climbed from 32 copies of the lowest tops. DFT tried 4 of the lowest paths, and a lower one may exist. Moves between sites and conformers are taken to be faster than the step. One calculator jumped between all these structures, which is the likely cause of any warning on its trajectory's energy.", "known_errors": ["Against 15 barriers of small molecules on Ru, Rh, Ir and NiAl, derived from measurements (three are those of functionals that match molecular beams, one of them RPBE), the mean absolute error was 0.41 eV (46% of the mean size) in rev-vdW-DF2, 0.50 (55%) in r²SCAN+rVV10, 0.35 (39%) in optB88-vdW and 0.16 (18%) in RPBE. On average rev-vdW-DF2 put the 7 from the gas 0.56 eV (77%) too low, the 5 splittings on the surface 0.29 eV (31%) too low and the 3 recombinations 0.28 eV (22%) too high. In rev-vdW-DF2, 29 differences between them of over 0.2 eV (0.87 on average) were 58% off, and 86% had the right sign. So rev-vdW-DF2 missed our pass mark (0.2 eV and 25%, with differences under 50% off and 85% right in sign). RPBE met it. Trends between faces are barely tested. No measured case had a halogen, a precursor or a large ligand, or was on Mo or a silicide.", "A random 162 steps were searched again on PET-MAD alone, about three times as hard and from another seed. In rev-vdW-DF2 its top was over 0.1 eV lower (about 14% of a typical barrier) in 24, and that much higher in 11. Only 10 of the lower ones were converged saddles that lead to the products, and those were at most 0.5 eV lower.", "As a test of the program alone, VASP made r²SCAN+rVV10 single points on the same structures for 1099 steps of smaller fragments without spin. Its barriers differed from our DFT code's by a mean 0.004 eV (0.6% of their mean size), and by at most 0.03."], "outcome": "The top is a saddle that was converged on DFT's forces, with a negative curvature along its mode. DFT relaxations from its two sides gave the structures before and after it. Those could stop at 0.05 eV/Å, so either may be a shelf and no true minimum.", "top_above_the_reactants_eV": {"rev-vdW-DF2": 0.09, "r²SCAN+rVV10": 0.09, "optB88-vdW": 0.14, "RPBE": 0.24, "range": "0.15 eV, 107% of their mean size (0.05 eV without RPBE)"}, "reaction_energy_eV": {"rev-vdW-DF2": -0.56, "r²SCAN+rVV10": -0.63, "optB88-vdW": -0.5, "RPBE": -0.38, "range": "0.25 eV, 48% of their mean size (0.13 eV without RPBE)", "signs": "agree"}, "rates": {"about": "By transition-state theory, at kT/h over the highest in free energy of the top and the two sides, with no tunnelling, diffusion or count of equivalent paths. Where two fragments meet, a constant is per site, and is to be multiplied by both coverages. The adsorbate's atoms vibrate harmonically on a rigid slab, with imaginary modes and those under 50 cm⁻¹ raised to that, which understates the entropy of what is loosely bound.", "°C": [200, 300, 400], "forward": {"rev-vdW-DF2_zero_point_change_to_the_top_eV": -0.12, "rev-vdW-DF2_prefactor_over_the_top_at_300_°C_per_s": "4.8e+12", "log10_rate_constant_per_s": {"rev-vdW-DF2": [13.0, 13.0, 13.0], "r²SCAN+rVV10": [12.9, 12.9, 13.0], "optB88-vdW": [12.4, 12.5, 12.6], "RPBE": [11.3, 11.6, 11.8], "range": [1.7, 1.4, 1.2], "range_without_RPBE": [0.6, 0.5, 0.4]}}, "backward": {"rev-vdW-DF2_zero_point_change_to_the_top_eV": 0.03, "rev-vdW-DF2_prefactor_over_the_top_at_300_°C_per_s": "6.5e+12", "log10_rate_constant_per_s": {"rev-vdW-DF2": [5.5, 6.8, 7.7], "r²SCAN+rVV10": [4.9, 6.3, 7.3], "optB88-vdW": [5.6, 6.9, 7.8], "RPBE": [5.8, 7.1, 8.0], "range": [0.9, 0.8, 0.7], "range_without_RPBE": [0.7, 0.6, 0.5]}}}, "in_rev-vdW-DF2": {"apart": {"cyclo[C(CH2CH3)CH2CH2CH2CHCH]*": "C to 1 Ru (×2); C to 2 Ru (×2); H to 1 Ru (×2)", "cyclo[C(CH2CH3)CH2CH2CHCHCH]*": "C to 1 Ru (×5); H to 1 Ru", "H*": "H to 3 Ru"}, "along_the_path": {"before": {"eV_against_the_top_on_the_structures_mesh": -0.02, "parting_C13–H15_Å": 1.24, "bonded": "C to 1 Ru (×5); H to 1 Ru (×2)"}, "top": {"eV_against_the_top_on_the_structures_mesh": 0.0, "parting_C13–H15_Å": 1.42, "bonded": "C to 1 Ru (×5); H to 1 Ru (×2)"}, "after": {"eV_against_the_top_on_the_structures_mesh": -0.43, "parting_C13–H15_Å": 2.62, "bonded": "C to 1 Ru (×5); H to 3 Ru; H to 1 Ru"}}, "at_the_top": {"bonds_to_the_slab_Å": {"C8–Ru(s)": [2.18], "C9–Ru(s)": [2.19], "C11–Ru(s)": [2.2], "C13–Ru(s)": [2.29], "H15–Ru(s)": [1.74], "C19–Ru(s)": [2.36], "H21–Ru(s)": [1.82]}, "own_bonds_Å": {"C1–C5": 1.53, "C5–C8": 1.52, "C8–C9": 1.47, "C9–C11": 1.46, "C11–C13": 1.46, "C13–C16": 1.52, "C8–C19": 1.48, "C16–C19": 1.52, "C19–H21": 1.25}, "bader_charge_e": -0.31, "bader_charges_e": {"C1": 0.03, "C5": 0.04, "C8": -0.1, "C9": -0.12, "C11": -0.13, "C13": -0.08, "C16": 0.07, "C19": -0.06}, "work_function_eV": {"clean": 5.2, "with_it": 3.8}, "d_band_centre_of_the_bonded_atoms_when_clean_eV": -1.38, "largest_move_of_a_slab_atom_Å": 0.18, "wavenumbers_cm-1": "605i 55 82 103 127 151 208 222 237 327 342 363 434 460 490 535 580 629 689 713 756 778 842 859 914 916 935 976 1017 1026 1047 1093 1102 1121 1133 1185 1208 1220 1277 1285 1322 1324 1348 1351 1359 1383 1422 1440 1444 1514 1577 1684 2748 2912 2917 2935 2948 2958 2977 2997 2998 3011 3012", "structure_Å": "C1 0.00 0.00 4.12; H2 -0.53 0.88 4.50; H3 -0.66 -0.87 4.24; H4 0.89 -0.16 4.76; C5 0.41 0.20 2.66; H6 -0.51 0.39 2.06; H7 1.03 1.11 2.56; C8 1.16 -0.99 2.09; C9 0.38 -2.22 1.90; H10 -0.66 -2.19 2.26; C11 1.04 -3.52 2.01; H12 0.40 -4.37 2.23; C13 2.45 -3.62 2.39; H14 2.72 -4.57 2.85; H15 3.40 -3.73 1.34; C16 3.05 -2.41 3.08; H17 2.72 -2.42 4.14; H18 4.16 -2.47 3.08; C19 2.60 -1.10 2.46; H20 2.94 -0.22 3.02; H21 3.38 -0.98 1.49; Ru(s) 2.15 -0.84 0.15; Ru(s) -0.08 -2.26 -0.25; Ru(s) 2.16 -3.71 0.12"}}, "run_times": ["a search for a fragment's poses with the learned potential PET-MAD (77 atoms): 636 s on 16 vCPUs (Intel Xeon).", "a search for a step's saddles with the learned potential PET-MAD (77 atoms): 1,830 s on 16 vCPUs (Intel Xeon).", "rev-vdW-DF2 search for a saddle and its ends in our DFT code, with the learned potential PET-MAD choosing the steps, 2 runs (77 atoms): 457 to 1,992 s each on 16 vCPUs (Intel Xeon).", "rev-vdW-DF2 relaxation of a slab in our DFT code (56 atoms): 27 s on 16 vCPUs (AMD EPYC).", "rev-vdW-DF2 single point on a slab in our DFT code, with a search for lower electronic states, 3 runs (56 to 77 atoms): 19 to 386 s each on 16 vCPUs (AMD EPYC).", "r²SCAN+rVV10 single point on a slab in our DFT code, with a search for lower electronic states, 2 runs (56 to 77 atoms): 107 to 244 s each on 16 vCPUs (AMD EPYC, Intel Xeon).", "optB88-vdW single point on a slab in our DFT code, with a search for lower electronic states, 2 runs (56 to 77 atoms): 68 to 168 s each on 16 vCPUs (Intel Xeon).", "RPBE single point on a slab in our DFT code, with a search for lower electronic states, 2 runs (56 to 77 atoms): 29 to 63 s each on 16 vCPUs (AMD EPYC).", "searches for saddles and their ends with a learned potential, and not DFT (77 atoms): 13 s on one shared H100.", "rev-vdW-DF2 force constants of an adsorbate by finite differences in our DFT code, 4 runs (77 atoms): 332 to 1,061 s each on 16 vCPUs (AMD EPYC, Intel Xeon)."]}